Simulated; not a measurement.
{"material": "amorphous Ti₀.₆Be₀.₄O₁.₁₆N₀.₂₉ on 4H-SiC", "family": "amorphous insulators on GaN and silicon carbide", "design": {"channel": "4H-SiC", "host": "Ti", "guest": "Be", "share": 0.4, "nitrogen": 0.2}, "what": "one cell of amorphous Ti₀.₆Be₀.₄O₁.₁₆N₀.₂₉", "formula": "Be19Ti29N14O56", "method": "Quenched from the melt with the learned potential PET-MAD, which also gave the vibrations, and relaxed with its cell in r²SCAN (our DFT code). The gap with vibrations is from one snapshot, so its difference from the gap at rest is noisy. A gap is at Γ. It passes over one filled level for every 20 anions, and up to as many empty ones that are spread over fewer than ten atoms. The optical permittivity is from r²SCAN in VASP.", "check_against_measurements": {"summary": "Barriers for holes were compared with 18 photoemission values from three groups, mostly of simple oxides on GaN. A change of insulator within one group's values was 0.63 eV off, against 1.03 eV for predicting no change, but among the metal oxides alone it was hardly better than predicting no change. Barriers for electrons failed the same check (1.6 eV off, no better than no change), and oxynitrides, the interface's own dipole and the other properties are unchecked.", "properties": {"barrier for holes": {"bar": "missed, with an error in a change of 0.63 eV, where 0.5 was allowed and predicting no change gives 1.03", "least_change_taken_as_resolved": "0.65 eV"}}, "failed": {"barrier for electrons": "an error in a change of 1.63 eV, against a bar of 0.50 and 1.60 for predicting no change"}}, "known_limit": "Against 12 measured cases on GaN and SiC, ten of this method's conduction edges were within about 0.8 eV, as often high as low. MgO's was about 3 eV too low, and that of an oxide of Al and Ti 1.5 eV too high. So a change in the barrier for electrons between insulators was no better than predicting none.", "caveats": ["By our own rule, a cell is partly crystallised if its cations' strongest Bragg peak is over half a perfect crystal's. Glassy ones have 0.15 to 0.4 of it, and some lie between.", "The hybrid's gaps of these glasses can miss those of real films by about 2 eV either way. Silica's is 9.9 eV against a measured 8.9 (Afanas'ev and Stesmans, 2000), and MgO's barriers on GaN are 2.3 eV for holes and 0.1 for electrons, against a measured 1.2 and 2.8 (Supardan and colleagues, 2019)."], "quench_ps": 15.0, "partly_crystallised": false, "density_g_cm3": 3.342, "optical_permittivity_zz": 4.827, "gap_ev": {"r2scan": 2.746, "hse06": 3.764, "dielectric_dependent_pbe0": 4.154, "dielectric_dependent_pbe0_with_vibrations": 4.051}, "cations": {"Be": {"anions_around": 3.526, "median_bond_angstrom": 1.62}, "Ti": {"anions_around": 5.414, "median_bond_angstrom": 1.948}}, "largest_force_left_ev_angstrom": 0.021, "structure_from_learned_potential": {"lattice_angstrom": [[10.965, 0.0, 0.0], [0.0, 10.965, 0.0], [0.0, 0.0, 10.965]], "sites_fractional": [["O", 0.5952, 0.6363, 0.4302], ["Be", 0.9472, 0.8948, 0.6839], ["O", 0.0383, 0.2204, 0.1641], ["O", 0.596, 0.2159, 0.8712], ["Be", 0.0723, 0.9947, 0.4674], ["O", 0.1914, 0.5671, 0.1697], ["Be", 0.7085, 0.5652, 0.4921], ["Ti", 0.5382, 0.0607, 0.9342], ["O", 0.9778, 0.9612, 0.3586], ["Be", 0.5754, 0.4695, 0.1067], ["O", 0.5734, 0.0218, 0.4015], ["O", 0.3244, 0.1919, 0.233], ["N", 0.1482, 0.3517, 0.3183], ["Ti", 0.0209, 0.6428, 0.717], ["O", 0.7993, 0.0861, 0.4695], ["O", 0.5705, 0.8904, 0.0084], ["O", 0.4077, 0.9037, 0.5899], ["O", 0.7322, 0.0493, 0.186], ["Ti", 0.3178, 0.6131, 0.77], ["Ti", 0.4099, 0.0524, 0.6734], ["O", 0.1439, 0.0907, 0.974], ["O", 0.4149, 0.3285, 0.9428], ["O", 0.7233, 0.6369, 0.6306], ["O", 0.9722, 0.7008, 0.8667], ["O", 0.3658, 0.0996, 0.4657], ["Be", 0.4335, 0.2221, 0.5048], ["Ti", 0.1596, 0.1678, 0.2688], ["O", 0.4031, 0.966, 0.2486], ["Be", 0.9068, 0.5104, 0.3499], ["Be", 0.1601, 0.7571, 0.4187], ["O", 0.6084, 0.7149, 0.8329], ["Ti", 0.4344, 0.6423, 0.4751], ["N", 0.3462, 0.4409, 0.7555], ["Be", 0.6962, 0.9933, 0.4573], ["Ti", 0.6822, 0.8739, 0.837], ["O", 0.9698, 0.9918, 0.58], ["N", 0.9521, 0.9613, 0.0683], ["Ti", 0.7238, 0.7484, 0.3455], ["O", 0.1708, 0.0022, 0.2042], ["Ti", 0.1158, 0.0858, 0.8177], ["N", 0.6033, 0.483, 0.7751], ["N", 0.4017, 0.4841, 0.4189], ["O", 0.4984, 0.2673, 0.3895], ["Ti", 0.734, 0.8974, 0.1168], ["O", 0.9259, 0.3901, 0.4259], ["Ti", 0.7146, 0.2202, 0.1741], ["O", 0.5586, 0.5837, 0.0258], ["Ti", 0.9825, 0.3134, 0.76], ["N", 0.2136, 0.5555, 0.9185], ["Ti", 0.9895, 0.8674, 0.2252], ["Ti", 0.2372, 0.4804, 0.4175], ["O", 0.6056, 0.8075, 0.2212], ["O", 0.9648, 0.2366, 0.613], ["O", 0.0748, 0.7407, 0.311], ["N", 0.4296, 0.2438, 0.6499], ["Ti", 0.4895, 0.7406, 0.009], ["Ti", 0.9786, 0.1269, 0.0318], ["O", 0.3835, 0.0678, 0.0147], ["O", 0.7906, 0.8055, 0.966], ["O", 0.8092, 0.5994, 0.3931], ["O", 0.2331, 0.6436, 0.4605], ["O", 0.9889, 0.4122, 0.0137], ["Be", 0.8706, 0.1115, 0.5899], ["Ti", 0.496, 0.3429, 0.7848], ["O", 0.8277, 0.2237, 0.0388], ["N", 0.7604, 0.8542, 0.4713], ["O", 0.1955, 0.8577, 0.9835], ["Ti", 0.0962, 0.4143, 0.1634], ["Ti", 0.2487, 0.3937, 0.9001], ["O", 0.2593, 0.0586, 0.7323], ["Be", 0.7963, 0.7712, 0.5999], ["Ti", 0.2931, 0.9542, 0.1002], ["Be", 0.4599, 0.8253, 0.2432], ["N", 0.9573, 0.161, 0.8531], ["N", 0.3657, 0.7754, 0.1219], ["O", 0.7715, 0.1202, 0.6948], ["O", 0.4118, 0.7821, 0.375], ["O", 0.4692, 0.4116, 0.187], ["O", 0.7217, 0.4181, 0.5395], ["Be", 0.8762, 0.9628, 0.4596], ["Ti", 0.7696, 0.1689, 0.8419], ["O", 0.9796, 0.5251, 0.2323], ["Be", 0.0647, 0.6406, 0.2091], ["Ti", 0.7568, 0.4664, 0.6978], ["O", 0.1822, 0.6672, 0.6964], ["N", 0.8348, 0.8037, 0.2219], ["O", 0.0521, 0.7286, 0.0872], ["Ti", 0.829, 0.4039, 0.9868], ["O", 0.5437, 0.1857, 0.1534], ["N", 0.5257, 0.9882, 0.7871], ["O", 0.7801, 0.5622, 0.9289], ["O", 0.7199, 0.0247, 0.9318], ["O", 0.1476, 0.2891, 0.8056], ["O", 0.3712, 0.7185, 0.8943], ["O", 0.7928, 0.8678, 0.7187], ["Be", 0.8473, 0.6827, 0.9306], ["Be", 0.5871, 0.634, 0.7073], ["Be", 0.468, 0.3903, 0.3316], ["Ti", 0.3943, 0.2821, 0.1053], ["N", 0.8142, 0.3459, 0.8192], ["O", 0.9501, 0.4906, 0.7015], ["O", 0.2344, 0.3443, 0.0721], ["O", 0.7437, 0.2848, 0.3154], ["N", 0.1932, 0.3785, 0.5534], ["O", 0.949, 0.7525, 0.62], ["O", 0.6921, 0.3929, 0.0958], ["Be", 0.6376, 0.5794, 0.9004], ["Be", 0.791, 0.3414, 0.435], ["O", 0.1854, 0.8945, 0.4614], ["O", 0.032, 0.9287, 0.8016], ["Be", 0.3077, 0.346, 0.6463], ["Ti", 0.2269, 0.6829, 0.0376], ["Ti", 0.3492, 0.9286, 0.4427], ["Ti", 0.0663, 0.3005, 0.4765], ["Ti", 0.0262, 0.851, 0.9576], ["Ti", 0.4841, 0.1128, 0.3059], ["O", 0.4528, 0.6466, 0.6471], ["O", 0.1101, 0.1371, 0.428]]}, "structure_after_r2scan": {"lattice_angstrom": [[11.24, -0.033, -0.125], [-0.033, 10.702, -0.025], [-0.125, -0.025, 10.953]], "sites_fractional": [["O", 0.5971, 0.6268, 0.4259], ["Be", 0.9464, 0.8942, 0.6838], ["O", 0.0486, 0.2151, 0.1602], ["O", 0.5979, 0.2223, 0.8685], ["Be", 0.0718, 0.9938, 0.4668], ["O", 0.1853, 0.562, 0.1977], ["Be", 0.7109, 0.5564, 0.4873], ["Ti", 0.5349, 0.0654, 0.93], ["O", 0.977, 0.9642, 0.356], ["Be", 0.5716, 0.4649, 0.0962], ["O", 0.5823, 0.0277, 0.4054], ["O", 0.3265, 0.1952, 0.241], ["N", 0.1419, 0.3466, 0.3185], ["Ti", 0.0173, 0.6472, 0.7276], ["O", 0.8077, 0.0983, 0.4688], ["O", 0.5621, 0.8912, 0.0071], ["O", 0.3882, 0.8964, 0.5933], ["O", 0.7341, 0.0467, 0.1836], ["Ti", 0.3202, 0.6271, 0.7636], ["Ti", 0.3978, 0.0542, 0.6701], ["O", 0.1395, 0.0737, 0.9719], ["O", 0.4123, 0.3262, 0.9406], ["O", 0.7229, 0.635, 0.6252], ["O", 0.9701, 0.7047, 0.8808], ["O", 0.3727, 0.0965, 0.4699], ["Be", 0.4374, 0.2259, 0.5052], ["Ti", 0.1659, 0.1658, 0.2758], ["O", 0.4093, 0.9667, 0.2454], ["Be", 0.903, 0.5018, 0.3464], ["Be", 0.1502, 0.7535, 0.4259], ["O", 0.6116, 0.7136, 0.8228], ["Ti", 0.4407, 0.6397, 0.4685], ["N", 0.3449, 0.4495, 0.7572], ["Be", 0.7047, 0.0025, 0.4564], ["Ti", 0.6815, 0.8741, 0.8336], ["O", 0.9707, 0.9928, 0.5804], ["N", 0.9553, 0.9563, 0.068], ["Ti", 0.7244, 0.7452, 0.3458], ["O", 0.1821, 0.9983, 0.2066], ["Ti", 0.1114, 0.0838, 0.8152], ["N", 0.6061, 0.4799, 0.7681], ["N", 0.3941, 0.4848, 0.4025], ["O", 0.5016, 0.2716, 0.3924], ["Ti", 0.7205, 0.8927, 0.118], ["O", 0.9282, 0.3834, 0.4269], ["Ti", 0.7126, 0.2221, 0.1689], ["O", 0.5546, 0.5802, 0.012], ["Ti", 0.9832, 0.3177, 0.7712], ["N", 0.2396, 0.573, 0.9354], ["Ti", 0.9793, 0.8578, 0.2274], ["Ti", 0.2345, 0.4884, 0.4041], ["O", 0.6057, 0.8088, 0.2265], ["O", 0.9734, 0.2381, 0.6212], ["O", 0.0544, 0.7281, 0.3284], ["N", 0.4264, 0.2497, 0.6491], ["Ti", 0.4818, 0.7391, 0.993], ["Ti", 0.9775, 0.1247, 0.0312], ["O", 0.3825, 0.0824, 0.0172], ["O", 0.7758, 0.8074, 0.9665], ["O", 0.8073, 0.5925, 0.3894], ["O", 0.2382, 0.6498, 0.462], ["O", 0.9895, 0.4082, 0.006], ["Be", 0.8768, 0.1173, 0.594], ["Ti", 0.4934, 0.346, 0.7848], ["O", 0.8303, 0.2226, 0.04], ["N", 0.7655, 0.8575, 0.4693], ["O", 0.2045, 0.8483, 0.9915], ["Ti", 0.091, 0.4037, 0.1625], ["Ti", 0.2565, 0.403, 0.903], ["O", 0.2529, 0.0689, 0.7318], ["Be", 0.795, 0.7711, 0.5999], ["Ti", 0.2986, 0.9578, 0.1015], ["Be", 0.4638, 0.8243, 0.2425], ["N", 0.956, 0.1576, 0.855], ["N", 0.3717, 0.7685, 0.1207], ["O", 0.7754, 0.1225, 0.6937], ["O", 0.4168, 0.7839, 0.3739], ["O", 0.4716, 0.4078, 0.1788], ["O", 0.7293, 0.4086, 0.5387], ["Be", 0.8801, 0.9681, 0.4575], ["Ti", 0.7689, 0.1698, 0.8419], ["O", 0.9709, 0.5132, 0.2258], ["Be", 0.0561, 0.6324, 0.2207], ["Ti", 0.7571, 0.465, 0.696], ["O", 0.1745, 0.6666, 0.7036], ["N", 0.8274, 0.7959, 0.2166], ["O", 0.0563, 0.7307, 0.1036], ["Ti", 0.8296, 0.4064, 0.9877], ["O", 0.5449, 0.1809, 0.157], ["N", 0.5156, 0.9951, 0.7833], ["O", 0.7784, 0.5658, 0.9288], ["O", 0.7096, 0.0277, 0.9304], ["O", 0.144, 0.301, 0.8166], ["O", 0.3877, 0.7492, 0.8613], ["O", 0.7916, 0.8687, 0.7193], ["Be", 0.8441, 0.6896, 0.9345], ["Be", 0.5879, 0.6303, 0.6994], ["Be", 0.4686, 0.3904, 0.3222], ["Ti", 0.3888, 0.2719, 0.1012], ["N", 0.8144, 0.3479, 0.8225], ["O", 0.9475, 0.494, 0.7083], ["O", 0.2361, 0.3444, 0.0724], ["O", 0.7447, 0.2877, 0.3099], ["N", 0.1961, 0.3869, 0.5483], ["O", 0.9444, 0.7511, 0.6242], ["O", 0.6886, 0.3909, 0.0872], ["Be", 0.6389, 0.5796, 0.8948], ["Be", 0.7979, 0.3256, 0.4366], ["O", 0.1799, 0.8936, 0.4594], ["O", 0.036, 0.9218, 0.7995], ["Be", 0.309, 0.3561, 0.642], ["Ti", 0.2264, 0.6791, 0.069], ["Ti", 0.3412, 0.9243, 0.443], ["Ti", 0.0698, 0.3005, 0.4828], ["Ti", 0.042, 0.8541, 0.9626], ["Ti", 0.4904, 0.1135, 0.3083], ["O", 0.4556, 0.6426, 0.6391], ["O", 0.1181, 0.1347, 0.4348]]}, "run_times": ["r²SCAN and HSE06 on the channel's crystal in our DFT code (8 atoms): 8 s on 16 vCPUs (Intel Xeon).", "melt, quench and vibrations of the glass with PET-MAD, 6 runs (118 atoms): 3,501 to 4,304 s each on 4 vCPUs (AMD EPYC).", "r²SCAN relaxation of the glass in our DFT code, 6 runs (118 atoms): 172 to 465 s each on 16 vCPUs (AMD EPYC, Intel Xeon).", "levels of the glass in our DFT code, once with HSE06 and twice with dielectric-dependent PBE0, 6 runs (118 atoms): 264 to 665 s each on 16 vCPUs (AMD EPYC, Intel Xeon).", "melt and quench of the insulator on the channel with PET-MAD, 10 runs (289 atoms): 731 to 1,767 s each on 16 vCPUs (AMD EPYC, Intel Xeon).", "r²SCAN relaxation of the stack in our DFT code, 10 runs (385 atoms): 224 to 395 s each on 16 vCPUs (Intel Xeon)."]}